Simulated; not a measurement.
{"formula": "LaMgPd2Al", "space_group": "P4/nmm", "property": "orbital make-up of the electronic states", "method": {"name": "r²SCAN, with Löwdin's projections of the states", "program": "our DFT code", "known_error": "In our tests on 61 crystals, our DFT code and VASP agreed within 0.05 eV on a centre and 1 point on a share nine times in ten, but another choice of orbitals often changes a share by 10 to 60% of itself, and typically moves a centre by 0.1 eV, or by 0.3 for an early metal's d and 0.7 for a metal's p."}, "notes": ["Our DFT code projects the states on free atoms' orbitals, made orthogonal by Löwdin's method, and our own script averages over energy, so counts and shares are approximate.", "A shell's centre is the mean energy of the middle 80% of its filled states, over all its element's atoms, and its marks are the means around their 10% and 90% points. Its count includes its share of the bonds, so a formally empty shell has one too.", "Energies are from the Fermi level, and states are counted down to −12 eV, or −17 for La 5d and Al 3p. A shell may have gaps between its marks, so its centre is a mean and needn't be a level. Weight in a distant band can pull a mark far out, and the centre too.", "Densities of states are of both spins, and are converged to about 5%, except beside narrow peaks and in dips. Those at the Fermi level are averaged over about 0.1 eV, so beside a steep edge they take in its tail.", "The rest of the states lies in shells that aren't named, such as most elements' outer s, or in no orbital, as between the atoms. Most metals' empty p shells aren't projected on, so their neighbours' counts and shares take in part of that weight.", "The d shell of La is wide enough to take in part of the neighbours' states, so its weight in the filled states and at the Fermi level can be too high.", "The f shell of La is empty in the free atom, so its count is mixed in from other states, and its weight in the filled states and at the Fermi level depends much on the projection."], "structure": {"origin_choice": 2, "cell": {"a": 4.355, "c": 10.945}, "sites": [["La", "2c", 0.25, 0.25, 0.2656], ["Mg", "2a", 0.75, 0.25, 0], ["Pd", "2b", 0.75, 0.25, 0.5], ["Pd", "2c", 0.25, 0.25, 0.8464], ["Al", "2c", 0.25, 0.25, 0.6132]], "relaxed_in": "r²SCAN", "starting_structure": "a calculated one, made by putting other elements into a structure from the Materials Project or the Crystallography Open Database and relaxing it with the learned potential PET-OMat"}, "values": {"filled_shells": {"La 5d": {"electrons_per_atom": 2.1, "centre_eV": -2.26, "lower_mark_eV": -5.2, "upper_mark_eV": -0.2}, "La 4f": {"electrons_per_atom": 0.2, "centre_eV": -1.95, "lower_mark_eV": -4.2, "upper_mark_eV": -0.2}, "Pd 4d": {"electrons_per_atom": 9.4, "centre_eV": -3.49, "lower_mark_eV": -4.6, "upper_mark_eV": -2.6}, "Al 3p": {"electrons_per_atom": 2.1, "centre_eV": -2.62, "lower_mark_eV": -5.0, "upper_mark_eV": -0.3}}, "states_at_the_fermi_level_per_eV_per_atom": 0.59, "mean_states_per_eV_per_atom_in_ranges_from_the_fermi_level": {"−1.5 to 0 eV": 0.44, "−0.3 to 0 eV": 0.56, "0 to 0.3 eV": 0.71, "0 to 1.5 eV": 0.67}, "shares_at_the_fermi_level_percent": {"La 5d": 35, "Al 3p": 21, "Pd 4d": 13, "La 4f": 3, "the rest": 27}, "states_at_the_fermi_level_per_eV_per_atom_of_its_element": {"La 5d": 1.05, "La 4f": 0.1, "Pd 4d": 0.19, "Al 3p": 0.62}}, "ground_state": {"method": "r²SCAN", "program": "our DFT code", "energy_above_hull_meV_per_atom": 18, "magnetic_order": "none"}, "notes_on_the_results": {"notes": ["Within 1.5 eV of the Fermi level the density of states, per eV and atom and averaged over about 0.1 eV, is highest (0.84) at +0.55 eV. Within 1.5 eV of the Fermi level it is lowest (0.21) at −1.00 eV."]}, "run_times": {"this_property": ["Our DFT code, r²SCAN single point with density of states (10 atoms, 256 k-points, 1,350-point k-mesh for the density of states): 15 s on 16 vCPUs (AMD EPYC)."]}}